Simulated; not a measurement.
{"formula": "Zr2NbGe", "space_group": "P4/mmm", "property": "electric field gradients and quadrupole couplings", "method": {"name": "r²SCAN", "program": "dft", "known_error": "In our tests on 74 crystals, 83 quadrupole couplings of various elements lay typically 10% from the measured ones, and within 25% four times in five, though small ones can be far off."}, "notes": ["The gradients are for atoms at rest. Vzz is the tensor's principal value of largest size. A coupling is the size of eQVzz/h, for the isotope's tabulated quadrupole moment Q (Stone, IAEA, INDC(NDS)-0833, 2021)."], "caution": "Some of these results are doubtful; see the notes after them.", "structure": {"cell": {"a": 3.545, "c": 6.161}, "sites": [["Zr", "2g", 0, 0, 0.2604], ["Nb", "1c", 0.5, 0.5, 0], ["Ge", "1d", 0.5, 0.5, 0.5]], "relaxed_in": "r²SCAN", "starting_structure": "a guess, made by putting other elements into a known structure and scaling its cell"}, "values": {"sites": {"Zr": {"Vzz_1e21_V_per_m2": 3.47, "asymmetry": 0.0, "isotope": "91Zr", "quadrupole_coupling_size_MHz": 14.8, "highest_NQR_line_MHz": 4.43}, "Nb": {"Vzz_1e21_V_per_m2": 6.25, "asymmetry": 0.0, "Vzz_axis": "along c (towards a neighbouring Ge)", "isotope": "93Nb", "quadrupole_coupling_size_MHz": 48.4, "highest_NQR_line_MHz": 8.06}, "Ge": {"Vzz_1e21_V_per_m2": 0.49, "asymmetry": 0.0, "isotope": "73Ge", "quadrupole_coupling_size_MHz": 2.31, "highest_NQR_line_MHz": 0.385}}}, "ground_state": {"method": "r²SCAN", "program": "dft", "energy_above_hull_meV_per_atom": 199, "magnetic_order": "none"}, "notes_on_the_results": {"notes": ["By Löwdin's projections, Nb's d orbitals hold 4.41 electrons, and dxy + dx²−y² − (dxz + dyz)/2 − dz² is +0.06, with z along the axis of Vzz. These counts move charge from anions to cations, so they compare only between sites with like neighbours, and to about 0.03 electron. A positive imbalance makes Vzz more positive, but uneven p orbitals, which aren't counted, often outweigh it.", "At Zr and Ge, a coarser mesh of k-points may change the gradient by up to a quarter, or by 0.04 × 10²¹ V/m² where it is small."]}, "run_times": {"this_property": ["r²SCAN single point with electric field gradients (4 atoms, 12,584 k-points): 15 s on 16 vCPUs (AMD EPYC).", "r²SCAN single point with electric field gradients (4 atoms, 5,120 k-points): 18 s on 4 vCPUs (AMD EPYC).", "r²SCAN single point (4 atoms, 2,704 k-points): 14 s on 4 vCPUs (AMD EPYC).", "Together these used 6.1 vCPU-minutes."]}}